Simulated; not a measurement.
{"formula": "Cu2FeGeS4", "space_group": "I-42m", "property": "effective masses", "method": {"name": "r²SCAN without spin–orbit coupling or phonons, as the bare bands' conductivity masses, averaged over each edge's carriers at 300 K", "program": "The DFT code and BoltzTraP2 26.3.1", "known_error": "We have no test on magnets or on bands as narrow as its electrons', whose masses depend strongly on the functional, and whose real carriers often hop as small polarons."}, "notes": ["A carrier's mass is the harmonic mean over directions.", "The distance to the next band is the least at one k-point, among the states within 0.1 eV of the edge.", "The masses are averaged over magnetic domains.", "The moments are held in their order, which a real crystal may have lost at 300 K. Another order, even of nearly the same energy, can halve or double a heavy mass.", "The remaining notes are on the crystal's structure and ground state.", "r²SCAN can choose the wrong magnetic order, or give one to a crystal that really has none."], "caution": "Some of these results are doubtful; see the notes after them.", "values": {"electron_mass_mₑ": 3.8, "electron_masses_by_direction_mₑ": {"in the ab plane": 5.0, "along c": 2.5}, "electron_density_of_states_mass_mₑ": 3.7, "effective_density_of_conduction_states_at_300_K_per_cm3": 1.8e+20, "distance_to_the_next_conduction_band_of_its_spin_eV": 0.25, "hole_mass_mₑ": 2.6, "hole_masses_by_direction_mₑ": {"in the ab plane": 2.5, "along c": 2.9}, "hole_density_of_states_mass_mₑ": 3.4, "effective_density_of_valence_states_at_300_K_per_cm3": 1.6e+20, "distance_to_the_next_valence_band_of_its_spin_eV": 0.02}, "structure": {"cell": {"a": 5.313, "c": 10.435}, "sites": [["Cu", "4d", 0, 0.5, 0.25], ["Fe", "2a", 0, 0, 0], ["Ge", "2b", 0, 0, 0.5], ["S", "8i", 0.2453, 0.2453, 0.374]], "relaxed_in": "r²SCAN", "starting_structure": "a measured one from the Crystallography Open Database"}, "ground_state": {"method": "r²SCAN", "program": "dft", "energy_above_hull_meV_per_atom": 0, "magnetic_order": "antiferromagnetic"}, "notes_on_the_results": {"notes": ["The gap of these bands, 0.78 eV, is well under HSE06's, 1.94, but HSE06 can overstate the gaps of such compounds, so either may be the nearer.", "The magnetic cell is twice as large as the crystal's primitive cell. That folds the bands, so the next band can be the same one, brought from another wavevector.", "The remaining notes are on the crystal's structure and ground state.", "Without a U, the gap in r²SCAN of a compound with moments on an open d shell can be several times too narrow."]}, "run_times": {"this_property": ["r²SCAN single point with band energies, 5 runs (16 atoms, 128 k-points, spin-polarised): from 55 s (bands at 57 k-points) to 2.1 min (bands at 260 k-points) on 16 vCPUs (AMD EPYC), summing to 8.7 min.", "BoltzTraP2, band interpolation and Boltzmann transport (16 atoms, 12 bands, 566 irreducible k-points): 8 s on 4 vCPUs (AMD EPYC).", "Together these used 2.3 vCPU-hours."]}}